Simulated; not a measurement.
{"step": "RuO(C2H4)F3* → RuOF3* + C2H4*", "face": "Ru(0001)", "about": "Part of a network of reactions for the thermal atomic layer deposition of Ru on itself. The slab was cut from the crystal at rev-vdW-DF2's lattice (a = 2.711, c = 4.276 Å), and is 6.4 Å thick, with its lowest 50% of atoms held. In rev-vdW-DF2's tests of this slab with Cl, CO and an adatom, a finer k-mesh than the energies' moved an energy of adsorption by up to 0.01 eV (0.5%), a wider cell (where the site was the same) by 0.01 eV (0.6%), and more held layers by 0.07 eV (3.3%), where the percentages are of those energies' mean size.", "method": "Plane-wave PAW DFT in our DFT code. rev-vdW-DF2 made the structures and vibrations, from starts that learned potentials proposed, and r²SCAN+rVV10, optB88-vdW and RPBE are single points on those structures. optB88-vdW is close kin to rev-vdW-DF2, so their agreement shows little, and RPBE has no dispersion, so it binds large fragments too weakly. A star marks what is adsorbed. Each fragment is alone in its cell on a clean face, where a film that grows is crowded and rough. Energies are electronic, with no zero-point energy unless they say so. The slab is Ru64, with its lowest 32 atoms held, in a cell of 1.02 nm² by 25 Å, with a dipole correction. Its k-mesh is 2×2 shifted for structures and 3×3 shifted for energies, which are extrapolated from a Gaussian smearing of 0.2 eV. Each energy had a search for lower electronic states. rev-vdW-DF2's also tested for a magnet, and the other methods have spin only where it found one. Wavenumbers are with the slab held still, so by the reduced mass the stretch of a bond to one of its atoms is too low, by up to about half where that atom is much the lighter. Reactants and products are each at their lowest found, and apart, from runs that aren't among those timed here. Atoms count as bonded within 1.22 times the sum of their covalent radii plus 0.1 Å, and hollows of different stacking aren't told apart.", "search": "The learned potential PET-MAD began 32 scans, and refined the lowest, which it also tried at 24 other places. Another learned potential climbed from 32 copies of the lowest tops. DFT tried 2 of the lowest paths, and a lower one may exist. Moves between sites and conformers are taken to be faster than the step. One calculator jumped between all these structures, which is the likely cause of any warning on its trajectory's energy.", "known_errors": ["Against 15 barriers of small molecules on Ru, Rh, Ir and NiAl, derived from measurements (three are those of functionals that match molecular beams, one of them RPBE), the mean absolute error was 0.41 eV (46% of the mean size) in rev-vdW-DF2, 0.50 (55%) in r²SCAN+rVV10, 0.35 (39%) in optB88-vdW and 0.16 (18%) in RPBE. On average rev-vdW-DF2 put the 7 from the gas 0.56 eV (77%) too low, the 5 splittings on the surface 0.29 eV (31%) too low and the 3 recombinations 0.28 eV (22%) too high. In rev-vdW-DF2, 29 differences between them of over 0.2 eV (0.87 on average) were 58% off, and 86% had the right sign. So rev-vdW-DF2 missed our pass mark (0.2 eV and 25%, with differences under 50% off and 85% right in sign). RPBE met it. Trends between faces are barely tested. No measured case had a halogen, a precursor or a large ligand, or was on Mo or a silicide.", "In all 26 whole reactions that were checked against tabulated enthalpies (of metal halides, carbonyls and RuO₄), all four methods put the way from the gaseous precursor to the film too far uphill, by a mean 1.6 to 1.9 eV a molecule (47% to 57% of the mean size). Their spread doesn't show this error, and how it's shared among the steps is unknown.", "A random 162 steps were searched again on PET-MAD alone, about three times as hard and from another seed. In rev-vdW-DF2 its top was over 0.1 eV lower (about 14% of a typical barrier) in 24, and that much higher in 11. Only 10 of the lower ones were converged saddles that lead to the products, and those were at most 0.5 eV lower.", "As a test of the program alone, VASP made r²SCAN+rVV10 single points on the same structures for 1099 steps of smaller fragments without spin. Its barriers differed from our DFT code's by a mean 0.004 eV (0.6% of their mean size), and by at most 0.03."], "outcome": "On the lowest proposed path DFT couldn't converge this step's saddle, so the barrier is only an estimate, which may be too high or too low. The top is no stationary point: DFT relaxed it with its reacting coordinates held where PET-MAD's path was highest, and with springs on any other bond within the adsorbate that was about to part. ", "reaction_energy_eV": {"r²SCAN+rVV10": -0.52, "RPBE": -0.61, "signs": "agree"}, "in_rev-vdW-DF2": {"apart": {"RuO(C2H4)F3*": "Ru to 3 Ru; C to 3 Ru; H to 1 Ru; C to 1 Ru; F to 1 Ru (×2); O to 2 Ru", "RuOF3*": "Ru to 2 Ru; F to 1 Ru (×2); O to 1 Ru", "C2H4*": "C to 2 Ru (×2); H to 1 Ru (×2)"}, "at_the_top": {"bonds_to_the_slab_Å": {"Ru1–Ru(s)": [2.35, 2.6, 2.63], "C2–Ru(s)": [2.21, 2.31], "H3–Ru(s)": [1.95], "C5–Ru(s)": [2.15], "F9–Ru(s)": [2.13], "F10–Ru(s)": [2.08], "O11–Ru(s)": [2.04, 2.07, 2.2]}, "own_bonds_Å": {"C2–H3": 1.15, "C2–C5": 1.44, "Ru1–F8": 1.91, "Ru1–F9": 2.03, "Ru1–F10": 2.27, "Ru1–O11": 2.19}, "bader_charge_e": -1.75, "bader_charges_e": {"Ru1": 1.12, "C2": -0.24, "C5": -0.17, "F8": -0.58, "F9": -0.6, "F10": -0.63, "O11": -0.88}, "work_function_eV": {"clean": 5.3, "with_it": 5.81}, "d_band_centre_of_the_bonded_atoms_when_clean_eV": -1.46, "moment_of_the_cell_μB": 0.39, "largest_move_of_a_slab_atom_Å": 0.27, "wavenumbers_cm-1": "133i 85 90 114 129 142 166 181 188 199 232 242 278 325 344 352 415 444 455 569 688 752 823 957 1068 1083 1113 1356 1400 2390 2670 2993 3005", "structure_Å": "Ru1 0.00 0.00 1.95; C2 -1.41 2.98 1.93; H3 -1.75 4.08 1.96; H4 -2.14 2.36 2.48; C5 0.00 2.79 2.18; H6 0.36 2.15 2.99; H7 0.63 3.72 2.14; F8 0.43 0.05 3.81; F9 -1.99 -0.24 2.21; F10 -0.14 -2.27 2.03; O11 2.09 0.30 1.38; Ru(s) -1.80 -0.52 0.10; Ru(s) 0.99 -0.55 -0.12; Ru(s) -0.41 1.93 0.25; Ru(s) -1.79 4.21 0.02; Ru(s) -0.39 -2.83 0.04; Ru(s) 3.65 -0.51 0.06; Ru(s) 2.31 1.89 0.06"}}, "notes": ["Past the top further bonds part, to give RuOF2* + C2H4* + F*, so the path doesn't end at the equation's products, and any backward rate follows only from detailed balance."], "run_times": ["a search for a fragment's poses with the learned potential PET-MAD (75 atoms): 806 s on 16 vCPUs (Intel Xeon).", "a search for a step's saddles with the learned potential PET-MAD (75 atoms): 890 s on 16 vCPUs (AMD EPYC).", "rev-vdW-DF2 search for a saddle and its ends in our DFT code, with the learned potential PET-MAD choosing the steps (75 atoms): 2,971 s on 16 vCPUs (AMD EPYC).", "rev-vdW-DF2 relaxation of a slab in our DFT code (64 atoms): 29 s on 16 vCPUs (AMD EPYC).", "rev-vdW-DF2 single point on a slab in our DFT code, with a search for lower electronic states, 3 runs (64 to 75 atoms): 18 to 736 s each on 16 vCPUs (AMD EPYC, Intel Xeon).", "r²SCAN+rVV10 single point on a slab in our DFT code, with a search for lower electronic states, 2 runs (64 to 75 atoms): 115 to 889 s each on 16 vCPUs (AMD EPYC).", "optB88-vdW single point on a slab in our DFT code, with a search for lower electronic states, 2 runs (64 to 75 atoms): 35 to 444 s each on 16 vCPUs (AMD EPYC, Intel Xeon).", "RPBE single point on a slab in our DFT code, with a search for lower electronic states, 2 runs (64 to 75 atoms): 31 to 283 s each on 16 vCPUs (AMD EPYC, Intel Xeon).", "searches for saddles and their ends with a learned potential, and not DFT (75 atoms): 24 s on one shared H100.", "rev-vdW-DF2 force constants of an adsorbate by finite differences in our DFT code, 2 runs (75 atoms): 2,219 to 2,928 s each on 16 vCPUs (Intel Xeon)."]}